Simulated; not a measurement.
{"formula": "CaCoRuB2", "space_group": "I-4m2", "property": "Mössbauer parameters", "of": {"nucleus": "99Ru"}, "method": {"name": "r²SCAN", "program": "dft", "known_error": "In our tests its isomer shifts missed 11 measured ones by 0.06 mm/s on average, of a range of 1.9."}, "notes": ["The parameters are for atoms at rest. Velocities are for the γ ray of 89.4 keV. The coupling is eQVzz, for the excited level's tabulated quadrupole moment Q of +231 mb (Stone, IAEA, INDC(NDS)-0833, 2021).", "The isomer shift is against Ru metal, from the density at the nucleus by a straight line that is fitted to the measured shifts of 11 sites. Four of those are complex ions, which we calculated in salts of our own choice. We haven't compared this nucleus's calculated couplings with measured ones.", "The remaining notes are on the crystal's structure and ground state.", "r²SCAN puts the magnetic metals Cr, Fe and Co too low in energy beside many of their compounds, so one that has been made can seem unstable, most of all where that element is among its competing phases."], "structure": {"cell": {"a": 3.772, "c": 9.863}, "sites": [["Ca", "2a", 0, 0, 0], ["Co", "2c", 0, 0.5, 0.25], ["Ru", "2d", 0, 0.5, 0.75], ["B", "4e", 0, 0, 0.3242]], "relaxed_in": "r²SCAN", "starting_structure": "a calculated one from the Alexandria database"}, "values": {"sites": {"Ru": {"isomer_shift_mm_per_s": 0.06, "quadrupole_coupling_mm_per_s": 1.04, "Vzz_1e21_V_per_m2": 13.5, "asymmetry": 0, "Vzz_axis": "along c"}}}, "ground_state": {"method": "r²SCAN", "program": "dft", "energy_above_hull_meV_per_atom": 18, "magnetic_order": "none"}, "notes_on_the_results": {"notes": ["By Löwdin's projections, Ru's d orbitals hold 7.31 electrons, and dxy + dx²−y² − (dxz + dyz)/2 − dz² is −0.24, with z along the axis of Vzz. These counts move charge from anions to cations, so they compare only between sites with like neighbours, and to about 0.03 electron. A positive imbalance makes Vzz more positive, but uneven p orbitals, which aren't counted, often outweigh it."]}, "run_times": {"this_property": ["r²SCAN single point with electric field gradients, 2 runs (5 atoms): 28 s (3,087 k-points) and 42 s (5,400 k-points) on 4 vCPUs (AMD EPYC).", "r²SCAN single point (5 atoms, 1,568 k-points): 20 s on 4 vCPUs (AMD EPYC).", "Together these used 6.0 vCPU-minutes."]}}